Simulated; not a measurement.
{"material": "amorphous Hf₉₅Si₅ oxide", "nominal_atomic_percent": {"Hf": 31.67, "O": 66.67, "Si": 1.67}, "how_its_cells_were_made": "The learned potential PET-MAD-S 1.6 cooled 6 melts of about 99 atoms (starting temperature 4400 to 4500 K) at 96 to 98 K/ps, with its pressure corrected to DFT's, to 45% of their starting temperature, and then to 300 K in a few ps. VASP, in r²SCAN+rVV10 without spin, then relaxed each glass's atoms and volume at 0 K. Springs kept the hot anions from pairing. So fast a quench leaves more disorder than a real glass has, and the composition may really crystallise or unmix.", "cells": 6, "density": {"method": "The volume that VASP's r²SCAN+rVV10 gave after the learned potential's quench.", "known_error": "It was 4% from the measured density (root mean square) in 45 oxide glasses and dense films.", "g_per_cm3": 9.01}, "thermal_conductivity": {"method": "Calculated by the harmonic theory of Allen and Feldman, in r²SCAN+rVV10 without spin, by our plane-wave PAW DFT code. That relaxed each cell's atoms again at its volume, to 0.003 eV/Å, and found its force constants by perturbation theory, at 500 eV and Γ. They were interpolated to 4×4×4 wavevectors, with the long-ranged forces of the Born charges. A mode's diffusivity sums its couplings to the others by the heat flux, and we gave that sum's delta function a Gaussian's standard deviation of 1.1 to 1.2 meV, which is four spacings of the lower half of the modes. The modes have Bose–Einstein statistics, and the structure is frozen at every temperature. Anharmonicity, the long free paths of sound waves, any electrons' heat and a film's interfaces are left out.", "known_error": "It usually reads low, and it failed its check on films. For about 55 bulk oxide glasses at room temperature, it gave a median 0.8 of the measured value, and 0.65 to 1.1 for eight in ten. About a quarter of those were measured as diffusivities, which we multiplied by our own heat capacities. For 19 oxide and nitride films the median was 0.8 too, but that range was 0.5 to 1.6, and it predicted the changes between one laboratory's films no better than assuming none. In–Zn and In–Ga–Zn oxides read 0.45 to 0.75, and no oxide of Hf or Zr could be checked. Other temperatures are nearly unchecked, and the cold values can be much lower still, as Si₃N₄'s was at 100 K.", "numerical_tests": "In tests on three to fourteen oxide cells each, other k-points, a higher cutoff or HSE06 moved the value at 300 K by under 2%. Twice the atoms moved Al₂O₃'s by 2%, and SiO₂'s by −1 ± 8%. VASP's force constants, with our own sum, agreed within 3% in two cells.", "at_300_k_w_per_m_k": 0.814, "its_standard_error_over_the_cells": 0.02, "by_cell_at_300_k_w_per_m_k": {"1": 0.74, "2": 0.821, "3": 0.804, "4": 0.832, "5": 0.821, "6": 0.865}, "thermal_diffusivity_at_300_k_mm2_per_s": 0.326, "by_temperature_w_per_m_k": {"100 K": 0.405, "150 K": 0.555, "200 K": 0.669, "250 K": 0.753, "300 K": 0.814, "400 K": 0.89, "500 K": 0.933, "600 K": 0.959}}, "minimum_thermal_conductivity": {"method": "Cahill and Pohl's formula, for comparison, with the speeds of sound from Voigt's averages of VASP's r²SCAN+rVV10 elastic constants. For those a learned potential proposed how the ions follow a strain.", "known_error": "For about 75 oxides and nitrides, the value at 300 K was a median 1.0 times the measured one, and 0.7 to 1.6 for eight in ten. Such cells' Young's moduli average about a fifth under the measured ones, so the speeds are probably a tenth low.", "longitudinal_and_transverse_speeds_km_per_s": [4.53, 2.34], "at_300_k_w_per_m_k": 0.87, "at_high_temperature_w_per_m_k": 0.95}, "thermodynamics": {"method": "Our harmonic sums over the same r²SCAN+rVV10 modes of our DFT code, at constant volume.", "known_error": "They weren't checked against measurements. They leave out anharmonicity, expansion, the glass transition and the configurational entropy.", "heat_capacity_j_per_g_k": {"100 K": 0.118, "150 K": 0.174, "200 K": 0.218, "250 K": 0.252, "300 K": 0.277, "400 K": 0.309, "500 K": 0.327, "600 K": 0.339}, "vibrational_entropy_at_300_k_j_per_k_and_mole_of_atoms": 20.2, "zero_point_energy_mev_per_atom": 69.2}, "vibrations": {"method": "Our sums over the same harmonic r²SCAN+rVV10 modes and Allen–Feldman diffusivities of our DFT code, with the cells pooled. A participation ratio is 1 where all atoms share a mode's energy equally.", "known_error": "They weren't checked against measurements. In four cells of various glasses, VASP's wavenumbers agreed within about 5 cm⁻¹ (root mean square). So small a cell describes the lowest band poorly, and overstates a localised mode's participation ratio.", "columns": ["per cent of the modes", "their mean diffusivity in mm²/s", "per cent of the conductivity at 300 K", "their mean participation ratio at Γ", "per cent of the infrared intensity at Γ, by the Born charges of every cell"], "by_wavenumber_per_cm": {"0 to 100": [10.4, 0.515, 21.7, 0.24, 0.9], "100 to 200": [19.1, 0.358, 26.8, 0.29, 4.1], "200 to 300": [14.5, 0.25, 13.2, 0.34, 16.9], "300 to 400": [12.9, 0.298, 12.5, 0.33, 26.2], "400 to 500": [13.6, 0.294, 11.3, 0.33, 20.8], "500 to 600": [12.2, 0.276, 8.0, 0.3, 15.3], "600 to 700": [7.3, 0.3, 4.2, 0.26, 6.0], "700 to 800": [5.9, 0.215, 2.0, 0.19, 3.7], "800 to 900": [2.4, 0.085, 0.2, 0.06, 2.4], "900 to 1000": [1.2, 0.082, 0.1, 0.04, 2.6], "1000 to 1100": [0.3, 0.034, 0.0, 0.02, 0.9], "1100 to 1200": [0.1, 0.04, 0.0, 0.02, 0.2]}}, "dielectric_response": {"method": "Perturbation theory in r²SCAN+rVV10 by our DFT code, on a shifted 2×2×2 mesh, with the ions' part from the harmonic modes at Γ. One soft mode can dominate that part in a cell, so these are medians over every cell.", "known_error": "These weren't themselves checked against measurements. In 356 oxide cells both constants were a median 2% above those of a method in VASP, whose static constant erred by about 25% against measured oxides. That one was 1.6 to 1.8 times too high for five of nine films with much La or Zr, and only 0.4 to 0.6 of the four highest measured constants, those of Nb₂O₅, SrTa₂O₆, LaLuO₃ and a bismuth borate.", "electronic_dielectric_constant": 4.26, "static_dielectric_constant": 19.3, "mean_born_charges_e": {"Hf": 4.97, "O": -2.45, "Si": 3.71}}, "run_times": ["r²SCAN+rVV10 relaxation, perturbation theory with a field and Allen–Feldman sums in our DFT code, 6 runs (99 atoms): 763 to 946 s each on 16 vCPUs (AMD EPYC)."]}